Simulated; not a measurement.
{"formula": "KZnNpSe3", "space_group": "Cmcm", "property": "magnetic ordering temperature, exchange couplings and magnons", "method": {"name": "r²SCAN+rVV10 fit to collinear orders' energies, with a classical Monte Carlo", "program": "The DFT code and UppASD 6.0.2", "known_error": "Our tests had too few crystals with such spins to give its error."}, "notes": ["These values belong to the calculated collinear order, which may well not be the real one, and another order would have others.", "The couplings are from the energies of collinear orders, with the relaxed crystal held. 12 runs were made, in cells of up to 24 atoms. The k-meshes have 32 to 81 points.", "The Curie–Weiss temperature is much rougher than an ordering temperature, and can have the wrong sign where couplings compete.", "With the same couplings, quantum spins S would have mean-field and Curie–Weiss temperatures (S + 1)/S times as large as these classical ones.", "The remaining notes are on the crystal's structure and ground state.", "A partly filled 5f shell has several states in r²SCAN, and a calculation can end in one that is up to 0.1 eV per atom above the lowest, with another gap and another ranking of the magnetic orders.", "The ground state's moments on neptunium are the spins alone, without the orbital moments that spin–orbit coupling brings. The real moments on neptunium, and their order, may be quite different, or they may vanish.", "r²SCAN puts the filled 5f levels of neptunium too high and the empty ones too low, so the real gap may be much wider than r²SCAN's.", "The ground state's two gaps alone don't show whether spin–orbit coupling has inverted the bands.", "With spin–orbit coupling a gap in r²SCAN+rVV10 is usually too narrow, unless the bands are inverted, so it needn't be nearer the real one than the gap without.", "r²SCAN+rVV10 can choose the wrong magnetic order, or give one to a crystal that really has none."], "caution": "Some of these results are doubtful; see the notes after them.", "structure": {"cell": {"a": 4.192, "b": 14.322, "c": 11.179}, "sites": [["K", "4c", 0, 0.2542, 0.25], ["Zn", "4c", 0, 0.5388, 0.25], ["Np", "4a", 0, 0, 0], ["Se", "4c", 0, 0.9338, 0.25], ["Se", "8f", 0, 0.3676, 0.5696]], "relaxed_in": "r²SCAN+rVV10", "starting_structure": "a calculated one from the Alexandria database"}, "values": {"curie_temperature_K": null}, "ground_state": {"method": "r²SCAN+rVV10", "program": "dft", "energy_above_hull_meV_per_atom": 24, "magnetic_order": "ferromagnetic", "kind_of_order_is_decided_in_this_method": false}, "notes_on_the_results": {"notes": ["The fit is too poor for any of the figures below to be given as a value. Such a misfit comes from couplings of more than two spins, from orbitals that are filled differently in different orders, or from longer couplings than could be fitted.", "They are fitted to E = −Σ J e·e over pairs of unit vectors, so a positive J favours parallel spins. There are 4 couplings, out to 7.5 Å, which take in those of longer bonds. Of the couplings, 3 are too small to tell from none, and taken as none. The model lacks a coupling between spins two steps apart along a row of neighbours, at 8.4 Å, which no order in a merely doubled cell can show. The fit misses the energies by 2.5 meV per spin, where those energies span 10 meV per spin. The spins are Np 4.0 μB, by the orders' net moments. Spin–orbit coupling is left out, and the functional describes the f moments of Np badly, so what follows may be far from the truth.", "The chief couplings in meV, each with the first atom's number of such neighbours: Np–Np +2.27 (2 at 5.59 Å).", "All of one atom's couplings add up to: Np +4.54 meV.", "In the model this order is stable against every small turn, so no spiral, canting or other order lies lower.", "In a classical Monte Carlo (UppASD) it orders at 0.55 K, against 18 K in mean field. Its couplings of over a twentieth of the strongest join the spins only into chains. The Monte Carlo's figure then rests on what little holds the order together, and on the shape of the sample that was simulated, so it isn't given as a value. Whether and where the real crystal orders would also depend on quantum fluctuations and on the anisotropy, which is left out. The Curie–Weiss temperature is +18 K for these classical spins.", "Magnons, by UppASD's linear spin-wave theory without anisotropy: their band is 4.5 meV wide, and some spins twist almost freely, at least in one direction, so no stiffness is given for the long waves.", "The remaining notes are on the crystal's structure and ground state.", "The magnetic order is undecided, since the lowest states are too close to rank with confidence."]}, "run_times": {"this_property": ["r²SCAN+rVV10 single point, 12 runs (spin-polarised): from 43 s (12 atoms, 81 k-points) to 14 min (24 atoms, 32 k-points) on 16 vCPUs, summing to 43 min.", "UppASD, classical Heisenberg Monte Carlo temperature scan with the model's ground state and spin waves (2 spins and 2 couplings per cell, supercells of some thousands of spins): 25 s on 16 vCPUs (AMD EPYC).", "Together these used 11 vCPU-hours."]}}